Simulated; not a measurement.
{"series": "dissociative adsorption, as the face changes (reaction: Al(CH₃)₃(g) → Al(CH₃)₂* + CH₃*; crystal: InAs; cover of the other sites: none)", "what_changes": "the face", "about": "These values are gathered from the members' own records, and the series may have further members that aren't given here. A pair of members is compared in the methods that have both. The methods disagree on it if two put it in opposite orders, each by more than any stated margin, and it's otherwise too close to tell if one is within that margin. Signs are counted likewise. A percentage is null where the mean size is within the margin. Agreement between methods doesn't show that they're right.", "quantities": [{"quantity": "the barrier from the lowest earlier minimum on the surface to the saddle, in eV", "methods_and_checks": ["Plane-wave PAW DFT on slabs in the DFT code, with no zero-point terms. A learned potential proposed the structures, r²SCAN+rVV10 converged them, and any other method is a single point on those. This sort of step missed our check against measurements. Against 3 measured activation energies of hydrides' and HCl's sticking on Si(001) and Ge(001), with zero-point terms added and the lowest of our mechanisms for each, r²SCAN+rVV10 was off by 0.33 eV on average (98% of their mean size), and too low in each. On the same structures the error was 0.26 eV (77%) in HSE06-D3(BJ), 0.21 eV (62%) in rev-vdW-DF2, 0.19 eV (57%) in RPBE. An apparent activation energy of sticking is only a rough measure of the saddle's energy from the gas. RPBE has no dispersion term, so can put a state that dispersion binds, as it does a large adsorbed molecule, far too high. The methods' agreement is therefore also counted without it."], "members": [{"member": "(001)-β2(2×4), at the two atoms of one dimer (bare As and bare As)", "note": "Its own record lists a doubt. ", "r²SCAN+rVV10": 1.43, "HSE06-D3(BJ)": 1.5, "rev-vdW-DF2": 1.2, "RPBE": 1.09}, {"member": "(110), at two bonded surface atoms (bare In and bare As)", "note": "In its lowest product a fragment is also bonded to a further atom of the surface, and other members may have missed such a form.", "r²SCAN+rVV10": 0.55, "HSE06-D3(BJ)": 0.53, "rev-vdW-DF2": 0.54, "RPBE": 0.36, "ωB97M-V": 0.42}, {"member": "(111)B-2×2, at two atoms of one trimer (bare As and bare As)", "note": "Its own record lists a doubt. In its lowest product a fragment is also bonded to a further atom of the surface, and other members may have missed such a form. ", "r²SCAN+rVV10": 1.32, "HSE06-D3(BJ)": 1.42, "rev-vdW-DF2": 1.23, "RPBE": 1.06, "ωB97M-V": 1.45}], "agreement": {"margin": 0.03, "all methods but RPBE": {"on_each_member's_sign": {"agree": 3, "disagree": 0}, "on_each_pair's_order": {"agree": 2, "disagree": 0, "too_close_to_tell": 1}}, "all methods": {"on_each_member's_sign": {"agree": 3, "disagree": 0}, "on_each_pair's_order": {"agree": 2, "disagree": 0, "too_close_to_tell": 1}}, "HSE06-D3(BJ) against r²SCAN+rVV10": {"on_each_member's_sign": {"agree": 3, "disagree": 0}, "on_each_pair's_order": {"agree": 3, "disagree": 0}, "mean_difference": 0.05, "mean_absolute_difference_as_percent_of_the_mean_size": 5.8, "mean_absolute_difference_in_changes_between_members_as_percent_of_their_mean_size": 13.6}, "rev-vdW-DF2 against r²SCAN+rVV10": {"on_each_member's_sign": {"agree": 3, "disagree": 0}, "on_each_pair's_order": {"agree": 2, "disagree": 0, "too_close_to_tell": 1}, "mean_difference": -0.11, "mean_absolute_difference_as_percent_of_the_mean_size": 10.0, "mean_absolute_difference_in_changes_between_members_as_percent_of_their_mean_size": 25.0}, "ωB97M-V against r²SCAN+rVV10": {"on_each_member's_sign": {"agree": 2, "disagree": 0}, "on_each_pair's_order": {"agree": 1, "disagree": 0}, "mean_difference": 0.0, "mean_absolute_difference_as_percent_of_the_mean_size": 13.9, "mean_absolute_difference_in_changes_between_members_as_percent_of_their_mean_size": 33.8}, "RPBE against r²SCAN+rVV10": {"on_each_member's_sign": {"agree": 3, "disagree": 0}, "on_each_pair's_order": {"agree": 2, "disagree": 0, "too_close_to_tell": 1}, "mean_difference": -0.263, "mean_absolute_difference_as_percent_of_the_mean_size": 23.9, "mean_absolute_difference_in_changes_between_members_as_percent_of_their_mean_size": 17.0}}}, {"quantity": "the largest rise on the whole way from the reactants to the products, any desorption included, in eV", "methods_and_checks": ["Plane-wave PAW DFT on slabs in the DFT code, with no zero-point terms. A learned potential proposed the structures, r²SCAN+rVV10 converged them, and any other method is a single point on those. This sort of step missed our check against measurements. Against 3 measured activation energies of hydrides' and HCl's sticking on Si(001) and Ge(001), with zero-point terms added and the lowest of our mechanisms for each, r²SCAN+rVV10 was off by 0.33 eV on average (98% of their mean size), and too low in each. On the same structures the error was 0.26 eV (77%) in HSE06-D3(BJ), 0.21 eV (62%) in rev-vdW-DF2, 0.19 eV (57%) in RPBE. An apparent activation energy of sticking is only a rough measure of the saddle's energy from the gas. RPBE has no dispersion term, so can put a state that dispersion binds, as it does a large adsorbed molecule, far too high. The methods' agreement is therefore also counted without it."], "members": [{"member": "(001)-β2(2×4), at the two atoms of one dimer (bare As and bare As)", "note": "Its own record lists a doubt. ", "r²SCAN+rVV10": 1.43, "HSE06-D3(BJ)": 1.5, "rev-vdW-DF2": 1.2, "RPBE": 1.14}, {"member": "(110), at two bonded surface atoms (bare In and bare As)", "note": "In its lowest product a fragment is also bonded to a further atom of the surface, and other members may have missed such a form.", "r²SCAN+rVV10": 0.55, "HSE06-D3(BJ)": 0.53, "rev-vdW-DF2": 0.54, "RPBE": 0.36, "ωB97M-V": 0.42}, {"member": "(111)B-2×2, at two atoms of one trimer (bare As and bare As)", "note": "Its own record lists a doubt. In its lowest product a fragment is also bonded to a further atom of the surface, and other members may have missed such a form. ", "r²SCAN+rVV10": 1.32, "HSE06-D3(BJ)": 1.42, "rev-vdW-DF2": 1.23, "RPBE": 1.22, "ωB97M-V": 1.45}], "agreement": {"margin": 0.03, "all methods but RPBE": {"on_each_member's_sign": {"agree": 3, "disagree": 0}, "on_each_pair's_order": {"agree": 2, "disagree": 0, "too_close_to_tell": 1}}, "all methods": {"on_each_member's_sign": {"agree": 3, "disagree": 0}, "on_each_pair's_order": {"agree": 2, "disagree": 1}}, "HSE06-D3(BJ) against r²SCAN+rVV10": {"on_each_member's_sign": {"agree": 3, "disagree": 0}, "on_each_pair's_order": {"agree": 3, "disagree": 0}, "mean_difference": 0.05, "mean_absolute_difference_as_percent_of_the_mean_size": 5.8, "mean_absolute_difference_in_changes_between_members_as_percent_of_their_mean_size": 13.6}, "rev-vdW-DF2 against r²SCAN+rVV10": {"on_each_member's_sign": {"agree": 3, "disagree": 0}, "on_each_pair's_order": {"agree": 2, "disagree": 0, "too_close_to_tell": 1}, "mean_difference": -0.11, "mean_absolute_difference_as_percent_of_the_mean_size": 10.0, "mean_absolute_difference_in_changes_between_members_as_percent_of_their_mean_size": 25.0}, "ωB97M-V against r²SCAN+rVV10": {"on_each_member's_sign": {"agree": 2, "disagree": 0}, "on_each_pair's_order": {"agree": 1, "disagree": 0}, "mean_difference": 0.0, "mean_absolute_difference_as_percent_of_the_mean_size": 13.9, "mean_absolute_difference_in_changes_between_members_as_percent_of_their_mean_size": 33.8}, "RPBE against r²SCAN+rVV10": {"on_each_member's_sign": {"agree": 3, "disagree": 0}, "on_each_pair's_order": {"agree": 2, "disagree": 1}, "mean_difference": -0.193, "mean_absolute_difference_as_percent_of_the_mean_size": 17.6, "mean_absolute_difference_in_changes_between_members_as_percent_of_their_mean_size": 21.6}}}, {"quantity": "the saddle's energy from the gas, in eV", "methods_and_checks": ["Plane-wave PAW DFT on slabs in the DFT code, with no zero-point terms. A learned potential proposed the structures, r²SCAN+rVV10 converged them, and any other method is a single point on those. This sort of step missed our check against measurements. Against 3 measured activation energies of hydrides' and HCl's sticking on Si(001) and Ge(001), with zero-point terms added and the lowest of our mechanisms for each, r²SCAN+rVV10 was off by 0.33 eV on average (98% of their mean size), and too low in each. On the same structures the error was 0.26 eV (77%) in HSE06-D3(BJ), 0.21 eV (62%) in rev-vdW-DF2, 0.19 eV (57%) in RPBE. An apparent activation energy of sticking is only a rough measure of the saddle's energy from the gas. RPBE has no dispersion term, so can put a state that dispersion binds, as it does a large adsorbed molecule, far too high. The methods' agreement is therefore also counted without it."], "members": [{"member": "(001)-β2(2×4), at the two atoms of one dimer (bare As and bare As)", "note": "Its own record lists a doubt. ", "r²SCAN+rVV10": 0.41, "HSE06-D3(BJ)": 0.34, "rev-vdW-DF2": 0.47, "RPBE": 1.14}, {"member": "(110), at two bonded surface atoms (bare In and bare As)", "note": "In its lowest product a fragment is also bonded to a further atom of the surface, and other members may have missed such a form.", "r²SCAN+rVV10": -0.7, "HSE06-D3(BJ)": -0.87, "rev-vdW-DF2": -0.45, "RPBE": 0.29, "ωB97M-V": -0.79}, {"member": "(111)B-2×2, at two atoms of one trimer (bare As and bare As)", "note": "Its own record lists a doubt. In its lowest product a fragment is also bonded to a further atom of the surface, and other members may have missed such a form. ", "r²SCAN+rVV10": 0.62, "HSE06-D3(BJ)": 0.52, "rev-vdW-DF2": 0.62, "RPBE": 1.22, "ωB97M-V": 0.71}], "agreement": {"margin": 0.03, "all methods but RPBE": {"on_each_member's_sign": {"agree": 3, "disagree": 0}, "on_each_pair's_order": {"agree": 3, "disagree": 0}}, "all methods": {"on_each_member's_sign": {"agree": 2, "disagree": 1}, "on_each_pair's_order": {"agree": 3, "disagree": 0}}, "HSE06-D3(BJ) against r²SCAN+rVV10": {"on_each_member's_sign": {"agree": 3, "disagree": 0}, "on_each_pair's_order": {"agree": 3, "disagree": 0}, "mean_difference": -0.113, "mean_absolute_difference_as_percent_of_the_mean_size": 19.7, "mean_absolute_difference_in_changes_between_members_as_percent_of_their_mean_size": 7.6}, "rev-vdW-DF2 against r²SCAN+rVV10": {"on_each_member's_sign": {"agree": 3, "disagree": 0}, "on_each_pair's_order": {"agree": 3, "disagree": 0}, "mean_difference": 0.103, "mean_absolute_difference_as_percent_of_the_mean_size": 17.9, "mean_absolute_difference_in_changes_between_members_as_percent_of_their_mean_size": 18.9}, "ωB97M-V against r²SCAN+rVV10": {"on_each_member's_sign": {"agree": 2, "disagree": 0}, "on_each_pair's_order": {"agree": 1, "disagree": 0}, "mean_difference": 0.0, "mean_absolute_difference_as_percent_of_the_mean_size": 13.6, "mean_absolute_difference_in_changes_between_members_as_percent_of_their_mean_size": 13.6}, "RPBE against r²SCAN+rVV10": {"on_each_member's_sign": {"agree": 2, "disagree": 1}, "on_each_pair's_order": {"agree": 3, "disagree": 0}, "mean_difference": 0.773, "mean_absolute_difference_as_percent_of_the_mean_size": 134.1, "mean_absolute_difference_in_changes_between_members_as_percent_of_their_mean_size": 29.5}}}, {"quantity": "the adsorption energy, in eV", "methods_and_checks": ["Plane-wave PAW DFT on slabs in the DFT code, with no zero-point terms. A learned potential proposed the structures, r²SCAN+rVV10 converged them, and any other method is a single point on those. This sort of step missed our check against measurements. Against 3 measured activation energies of hydrides' and HCl's sticking on Si(001) and Ge(001), with zero-point terms added and the lowest of our mechanisms for each, r²SCAN+rVV10 was off by 0.33 eV on average (98% of their mean size), and too low in each. On the same structures the error was 0.26 eV (77%) in HSE06-D3(BJ), 0.21 eV (62%) in rev-vdW-DF2, 0.19 eV (57%) in RPBE. An apparent activation energy of sticking is only a rough measure of the saddle's energy from the gas. RPBE has no dispersion term, so can put a state that dispersion binds, as it does a large adsorbed molecule, far too high. The methods' agreement is therefore also counted without it."], "members": [{"member": "(001)-β2(2×4), at the two atoms of one dimer (bare As and bare As)", "note": "Its own record lists a doubt. ", "r²SCAN+rVV10": -1.02, "HSE06-D3(BJ)": -1.16, "rev-vdW-DF2": -0.72, "RPBE": 0.04}, {"member": "(110), at two bonded surface atoms (bare In and bare As)", "note": "In its lowest product a fragment is also bonded to a further atom of the surface, and other members may have missed such a form.", "r²SCAN+rVV10": -1.25, "HSE06-D3(BJ)": -1.4, "rev-vdW-DF2": -0.99, "RPBE": -0.07, "ωB97M-V": -1.21}, {"member": "(111)B-2×2, at two atoms of one trimer (bare As and bare As)", "note": "Its own record lists a doubt. In its lowest product a fragment is also bonded to a further atom of the surface, and other members may have missed such a form. ", "r²SCAN+rVV10": -0.7, "HSE06-D3(BJ)": -0.9, "rev-vdW-DF2": -0.6, "RPBE": 0.17, "ωB97M-V": -0.74}], "agreement": {"margin": 0.03, "all methods but RPBE": {"on_each_member's_sign": {"agree": 3, "disagree": 0}, "on_each_pair's_order": {"agree": 3, "disagree": 0}}, "all methods": {"on_each_member's_sign": {"agree": 1, "disagree": 2}, "on_each_pair's_order": {"agree": 3, "disagree": 0}}, "HSE06-D3(BJ) against r²SCAN+rVV10": {"on_each_member's_sign": {"agree": 3, "disagree": 0}, "on_each_pair's_order": {"agree": 3, "disagree": 0}, "mean_difference": -0.163, "mean_absolute_difference_as_percent_of_the_mean_size": 16.5, "mean_absolute_difference_in_changes_between_members_as_percent_of_their_mean_size": 10.9}, "rev-vdW-DF2 against r²SCAN+rVV10": {"on_each_member's_sign": {"agree": 3, "disagree": 0}, "on_each_pair's_order": {"agree": 3, "disagree": 0}, "mean_difference": 0.22, "mean_absolute_difference_as_percent_of_the_mean_size": 22.2, "mean_absolute_difference_in_changes_between_members_as_percent_of_their_mean_size": 36.4}, "ωB97M-V against r²SCAN+rVV10": {"on_each_member's_sign": {"agree": 2, "disagree": 0}, "on_each_pair's_order": {"agree": 1, "disagree": 0}, "mean_difference": 0.0, "mean_absolute_difference_as_percent_of_the_mean_size": 4.1, "mean_absolute_difference_in_changes_between_members_as_percent_of_their_mean_size": 14.5}, "RPBE against r²SCAN+rVV10": {"on_each_member's_sign": {"agree": 1, "disagree": 2}, "on_each_pair's_order": {"agree": 3, "disagree": 0}, "mean_difference": 1.04, "mean_absolute_difference_as_percent_of_the_mean_size": 104.7, "mean_absolute_difference_in_changes_between_members_as_percent_of_their_mean_size": 56.4}}}, {"quantity": "the reaction energy, in eV", "methods_and_checks": ["Plane-wave PAW DFT on slabs in the DFT code, with no zero-point terms. A learned potential proposed the structures, r²SCAN+rVV10 converged them, and any other method is a single point on those. This sort of step missed our check against measurements. Against 3 measured activation energies of hydrides' and HCl's sticking on Si(001) and Ge(001), with zero-point terms added and the lowest of our mechanisms for each, r²SCAN+rVV10 was off by 0.33 eV on average (98% of their mean size), and too low in each. On the same structures the error was 0.26 eV (77%) in HSE06-D3(BJ), 0.21 eV (62%) in rev-vdW-DF2, 0.19 eV (57%) in RPBE. An apparent activation energy of sticking is only a rough measure of the saddle's energy from the gas. RPBE has no dispersion term, so can put a state that dispersion binds, as it does a large adsorbed molecule, far too high. The methods' agreement is therefore also counted without it."], "members": [{"member": "(001)-β2(2×4), at the two atoms of one dimer (bare As and bare As)", "note": "Its own record lists a doubt. ", "r²SCAN+rVV10": -1.37, "HSE06-D3(BJ)": -1.62, "rev-vdW-DF2": -1.09, "RPBE": -0.42}, {"member": "(110), at two bonded surface atoms (bare In and bare As)", "note": "In ωB97M-V another of its products lies lower. In its lowest product a fragment is also bonded to a further atom of the surface, and other members may have missed such a form.", "r²SCAN+rVV10": -1.12, "HSE06-D3(BJ)": -1.31, "rev-vdW-DF2": -0.85, "RPBE": -0.08, "ωB97M-V": -1.09}, {"member": "(111)B-2×2, at two atoms of one trimer (bare As and bare As)", "note": "Its own record lists a doubt. In its lowest product a fragment is also bonded to a further atom of the surface, and other members may have missed such a form. ", "r²SCAN+rVV10": -1.14, "HSE06-D3(BJ)": -1.47, "rev-vdW-DF2": -0.88, "RPBE": 0.09, "ωB97M-V": -1.23}], "agreement": {"margin": 0.03, "all methods but RPBE": {"on_each_member's_sign": {"agree": 3, "disagree": 0}, "on_each_pair's_order": {"agree": 2, "disagree": 0, "too_close_to_tell": 1}}, "all methods": {"on_each_member's_sign": {"agree": 2, "disagree": 1}, "on_each_pair's_order": {"agree": 2, "disagree": 1}}, "HSE06-D3(BJ) against r²SCAN+rVV10": {"on_each_member's_sign": {"agree": 3, "disagree": 0}, "on_each_pair's_order": {"agree": 2, "disagree": 0, "too_close_to_tell": 1}, "mean_difference": -0.257, "mean_absolute_difference_as_percent_of_the_mean_size": 21.2, "mean_absolute_difference_in_changes_between_members_as_percent_of_their_mean_size": 56.0}, "rev-vdW-DF2 against r²SCAN+rVV10": {"on_each_member's_sign": {"agree": 3, "disagree": 0}, "on_each_pair's_order": {"agree": 2, "disagree": 0, "too_close_to_tell": 1}, "mean_difference": 0.27, "mean_absolute_difference_as_percent_of_the_mean_size": 22.3, "mean_absolute_difference_in_changes_between_members_as_percent_of_their_mean_size": 8.0}, "ωB97M-V against r²SCAN+rVV10": {"on_each_member's_sign": {"agree": 2, "disagree": 0}, "on_each_pair's_order": {"agree": 0, "disagree": 0, "too_close_to_tell": 1}, "mean_difference": -0.03, "mean_absolute_difference_as_percent_of_the_mean_size": 5.3, "mean_absolute_difference_in_changes_between_members_as_percent_of_their_mean_size": null}, "RPBE against r²SCAN+rVV10": {"on_each_member's_sign": {"agree": 2, "disagree": 1}, "on_each_pair's_order": {"agree": 2, "disagree": 0, "too_close_to_tell": 1}, "mean_difference": 1.07, "mean_absolute_difference_as_percent_of_the_mean_size": 88.7, "mean_absolute_difference_in_changes_between_members_as_percent_of_their_mean_size": 112.0}}}]}